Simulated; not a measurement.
{"formula": "Y5PtZn4", "space_group": "P4/mmm", "property": "orbital make-up of the electronic states", "method": {"name": "r²SCAN, with Löwdin's projections of the states", "program": "our DFT code", "known_error": "In our tests on 61 crystals, our DFT code and VASP agreed within 0.05 eV on a centre and 1 point on a share nine times in ten, but another choice of orbitals often changes a share by 10 to 60% of itself, and typically moves a centre by 0.1 eV, or by 0.3 for an early metal's d and 0.7 for a metal's p."}, "notes": ["Our DFT code projects the states on free atoms' orbitals, made orthogonal by Löwdin's method, and our own script averages over energy, so counts and shares are approximate.", "A shell's centre is the mean energy of the middle 80% of its filled states, over all its element's atoms, and its marks are the means around their 10% and 90% points. Its count includes its share of the bonds, so a formally empty shell has one too.", "In our tests against measurement (in arXiv:1505.05245 and arXiv:2007.11150), r²SCAN put the d states of Zn and Cd 1.6 to 3.2 eV too high.", "Energies are from the Fermi level, and states are counted down to −12 eV, or −17 for Y 4d and Zn 3d. A shell may have gaps between its marks, so its centre is a mean and needn't be a level. Weight in a distant band can pull a mark far out, and the centre too.", "Densities of states are of both spins, and are converged to about 5%, except beside narrow peaks and in dips. Those at the Fermi level are averaged over about 0.1 eV, so beside a steep edge they take in its tail.", "The rest of the states lies in shells that aren't named, such as most elements' outer s, or in no orbital, as between the atoms. Most metals' empty p shells aren't projected on, so their neighbours' counts and shares take in part of that weight.", "The d shell of Y is wide enough to take in part of the neighbours' states, so its weight in the filled states and at the Fermi level can be too high.", "These states are calculated without spin–orbit coupling, which would split Pt 5d."], "values": {"filled_shells": {"Y 4d": {"electrons_per_atom": 2.4, "centre_eV": -1.97, "lower_mark_eV": -4.7, "upper_mark_eV": -0.3}, "Pt 5d": {"electrons_per_atom": 9.0, "centre_eV": -3.47, "lower_mark_eV": -4.3, "upper_mark_eV": -2.4}, "Zn 3d": {"electrons_per_atom": 9.9, "centre_eV": -7.22, "lower_mark_eV": -7.3, "upper_mark_eV": -7.1}}, "states_at_the_fermi_level_per_eV_per_atom": 0.76, "mean_states_per_eV_per_atom_in_ranges_from_the_fermi_level": {"−1.5 to 0 eV": 0.64, "−0.3 to 0 eV": 0.66, "0 to 0.3 eV": 0.77, "0 to 1.5 eV": 0.66}, "shares_at_the_fermi_level_percent": {"Y 4d": 73, "Pt 5d": 2, "Zn 3d": 1, "the rest": 24}, "states_at_the_fermi_level_per_eV_per_atom_of_its_element": {"Y 4d": 1.1, "Pt 5d": 0.15, "Zn 3d": 0.02}}, "structure": {"cell": {"a": 3.556, "c": 17.636}, "sites": [["Y", "1a", 0, 0, 0], ["Y", "2g", 0, 0, 0.2026], ["Y", "2g", 0, 0, 0.4055], ["Pt", "1d", 0.5, 0.5, 0.5], ["Zn", "2h", 0.5, 0.5, 0.1017], ["Zn", "2h", 0.5, 0.5, 0.3007]], "relaxed_in": "r²SCAN", "starting_structure": "a calculated one from the Alexandria database"}, "ground_state": {"method": "r²SCAN", "program": "our DFT code", "energy_above_hull_meV_per_atom": 15, "magnetic_order": "none"}, "notes_on_the_results": {"notes": ["Within 1.5 eV of the Fermi level the density of states, per eV and atom and averaged over about 0.1 eV, is highest (1.12) at the upper end of that range. Within 1.5 eV of the Fermi level it is lowest (0.43) at +0.60 eV."]}, "run_times": {"this_property": ["Our DFT code, r²SCAN single point with density of states (10 atoms, 300 k-points, 1,296-point k-mesh for the density of states): 22 s on 16 vCPUs (AMD EPYC)."]}}